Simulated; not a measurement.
{"formula": "Ga8SbAs7", "space_group": "F-43m", "property": "point defect", "of": {"defect": "Mg on Ga's site", "site": ["Ga", "16e", 0.6247, 0.6247, 0.6247]}, "method": {"name": "r²SCAN supercell at one k-point, searched from several starting structures in PBEsol, corrected for its size, and set against HSE06's band edges, with the energies of the states that are stable or nearly so from a larger supercell of 128 atoms", "program": "VASP 6.6.1, with our DFT code for the band edges and the permittivity, and pydefect 0.10.1 for the correction", "known_error": "Twenty-four acceptors' levels were 0.26 eV from measured ones on average, and mostly too deep; formation energies were 0.5 eV off for Schottky and Frenkel pairs, nearly all in halides, and a like calculation of neutral oxygen vacancies was 0.8 eV off; those tests had no larger supercell, with which 21 acceptors' error fell from 0.22 to 0.16 eV."}, "notes": ["Only the nearest neighbours are listed, so longer bonds may be left out. An element's sites are numbered in the order in which the structure lists them.", "The remaining notes are on the crystal's structure and ground state.", "With spin–orbit coupling a gap in r²SCAN is usually too narrow, so it needn't be nearer the real one than the gap without."], "caution": "The crystal's structure or ground state is in some doubt; see the notes after the results.", "values": {"host_band_gap_eV": 0.91, "stable_charges": [0, -1], "transition_levels": [{"charges": "0/-1", "above_valence_band_eV": 0.03, "below_conduction_band_eV": 0.88, "kind": "shallow acceptor"}], "formation_energy_with_fermi_level_at_valence_band_top_eV": {"0": 0.8, "-1": 0.83}, "formation_energy_with_fermi_level_in_mid_gap_eV": 0.37, "growth_for_these_energies": {"favours_the_defect": "most", "chemical_potentials_from_elements_at_0_K_eV": {"Mg": -1.03, "Ga": -0.47}, "in_equilibrium_with": ["the phases into which the crystal would decompose, in its place", "elemental Sb", "solid GaAs from the Materials Project", "solid Mg₃As₂ from the Materials Project"]}}, "structure": {"cell": {"a": 11.455}, "sites": [["Ga", "16e", 0.1295, 0.1295, 0.1295], ["Ga", "16e", 0.6247, 0.6247, 0.6247], ["Sb", "4a", 0, 0, 0], ["As", "4b", 0.5, 0.5, 0.5], ["As", "24g", 0.0001, 0.25, 0.25]], "relaxed_in": "r²SCAN", "starting_structure": "an ordered model of a disordered alloy, made by putting other elements into a structure from the Materials Project or the Crystallography Open Database and relaxing it with the learned potential PET-OMat"}, "ground_state": {"method": "r²SCAN", "program": "our DFT code", "energy_above_hull_meV_per_atom": 18, "magnetic_order": "none"}, "notes_on_the_results": {"notes": ["Charges from +1 to −1 were calculated, in a supercell of 64 atoms whose images lie 11.5 Å apart. There, at one mean-value k-point, away from Γ, VASP relaxed 16 defect structures with PBEsol, and then, with r²SCAN, the best at each charge that the defect held. A relaxation stops, often at its first step in the second functional, once it is predicted to gain under 4 meV more in the first or 8 meV in the second, and that gain is counted. One that runs out of steps may have up to 50 meV left. The size correction (after Kumagai and Oba) uses a static permittivity of 13.2, from our DFT code's perturbation theory with r²SCAN. That functional gives this crystal a direct gap of only 0.55 eV, so the permittivity is a rough one, from a coarse k-mesh that avoids the points of high symmetry. Each of two sites of Ga had its own search through the charges. The numbers here are for the site Ga2, on which the defect costs least in r²SCAN, to within 0.05 eV, at a charge of −1.", "Aligned by the mean electrostatic potential, HSE06's valence-band top lies 0.16 eV below r²SCAN's, and its conduction-band bottom 0.23 eV above r²SCAN's, whose gap is 0.53 eV with the supercell's settings. These values leave out spin–orbit coupling, which narrows the ground state's gap by 0.14 eV. Unless it is said below, a deep level stays put while those edges move, so its depth changes by that edge's shift.", "With r²SCAN, VASP also relaxed the states that are stable or nearly so in a larger supercell, of 128 atoms whose images lie 16.2 Å apart, and corrected them likewise. That changed their energies by +0.01 eV at −1. The results include those changes, while the structures and any other state's energy are the first cell's. Counting from the valence-band top, the first cell alone gave (0/−1) shallow, about 0.03 eV from the valence-band top by a hydrogen-like model.", "The level (0/−1) is shallow: no deeper state of its hole was found by a search that began in PBEsol, and a hydrogen-like model with a calculated band mass of 0.39 free-electron masses binds it by roughly 0.03 eV.", "At a charge of −1, it has 4 As at 2.55 Å, where Ga had 4 As at 2.48 Å.", "These energies put the crystal 18 meV per atom above its competing phases of other formulas, which is within the functional's error, so it is taken as level with them, which narrows the chemical potentials' range or fixes them.", "The levels on the other site are only for information, and are from r²SCAN's energies in the first supercell, counted from HSE06's valence-band top. On Ga1 it costs 0.42 eV more in mid-gap, and has (0/−1) shallow, about 0.03 eV from the valence-band top by a hydrogen-like model.", "With the Fermi level less than 0.08 eV below the conduction-band bottom its energy is below zero, so it would form until it had pushed the Fermi level back.", "The remaining notes are on the crystal's structure and ground state.", "Without spin–orbit coupling, a narrow gap in r²SCAN of a compound of Sb, Te, Hg or Tl can be too wide as well as too narrow."]}, "run_times": {"this_property": ["Our DFT code, r²SCAN single point (16 atoms, 3×3×3 k-mesh): 9 s on 4 vCPUs (Intel Xeon Platinum 8488C).", "Our DFT code, HSE06 single point (16 atoms, 4×4×4 k-mesh): 40 s on 16 vCPUs (AMD EPYC).", "Our DFT code, r²SCAN single point with band energies (16 atoms, 4×4×4 k-mesh, bands at 4 k-points): 15 s on 4 vCPUs (Intel Xeon 6975P-C).", "Our DFT code, r²SCAN DFPT permittivity and Born charges with their ground state (16 atoms, 3×3×3 k-mesh): 7.4 min on 4 vCPUs (Intel Xeon Platinum 8175M).", "Our DFT code, r²SCAN DFPT Γ-point phonons with their ground state (16 atoms, 3×3×3 k-mesh): 15 min on 16 vCPUs (AMD EPYC).", "pydefect, finite-size charge corrections, 15 runs: 2 to 3 s each on 4 vCPUs (AMD EPYC), summing to 31 s.", "Its runs, timed or not, include those on the perfect crystal, and any on an element, but not those behind its hull of competing phases."]}}